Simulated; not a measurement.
{"property": "core-level binding energies and their shifts (XPS)", "surface": "bare TiN(100)", "species": "What this step leaves on the surface.", "step": "Dissociative adsorption, on bare TiN(100): H₂S dissociates at a bond to H", "equation": "H₂S → SH* + H*", "notation": "A star marks what is bound to the surface.", "molecules": ["H₂S, hydrogen sulfide"], "structure_from": "r²SCAN+rVV10 in our DFT code relaxed it, after a search with a learned potential. In that functional the step's energy is -1.14 eV, where a negative one is downhill. That doesn't show that the step occurs, and the product may have lower forms.", "series": ["Core levels after a step on several surfaces: H₂S dissociates at a bond to H, changing the surface", "Core levels after a step on bare TiN(100): HY dissociates at a bond to H, changing the molecule HY"], "slab": "The slab was cut from the bulk crystal, with 4 atomic layers. The lowest 2 are held at the bulk's places. Here its cell has 52 Ti, 52 N, S and 2 H in all, on 1.16 nm², which makes 0.86 of the added species per nm².", "definition": "A binding energy is the energy that takes one electron out of that atom's core shell, with the other electrons relaxed and the nuclei held, as in the main line of an X-ray photoelectron spectrum (XPS). It counts from the Fermi level. For a shift from a gas, the clean face's work function is added. A shift is this line less the other, so that a positive one is a higher binding energy. Its initial-state part is the change in the depth of the shell's Kohn–Sham level without a hole, and its final-state part is the rest, which is negative where the hole is better screened. Satellites, multiplets and vibrations are left out.", "method": "Plane-wave PAW DFT in VASP 6.6.1, in r²SCAN, RPBE and PBEsol, all on that one structure, with a cutoff of 450 eV, real-space projectors, Gaussian smearing of 0.15 eV, a Γ-centred 3×3 mesh, and the Coulomb kernel cut off across the vacuum. The PAW files are Ti_sv, N_GW, S_GW and H. Each energy is the difference of two self-consistent total energies, with and without the hole (ΔSCF). The hole is spherical and has no spin, and the rest of the core is frozen. The runs have no spin. The electron goes to the Fermi level. Our own classical correction, for a charge and its mirror image with the calculated dipole, takes out the repulsion of the hole's periodic images. Charges are Bader's, from critic2, and count the hole's own. They're only a rough guide to a shift, since a hole makes its atom's basin swell, and the border between two atoms of one element moves easily. So a species' gain of Bader electrons overstates what the hole draws from the slab, most of all where its atom is bonded to the surface. A bond here is a distance within about 0.4 Å of the sum of two covalent radii.", "scale": "The calculation gives only differences, so each functional is made to match one measured line of each element, which no shift depends on: S 2p3/2 at 170.2 eV in H2S gas (as given by Jolly, 1980); Ti 2p3/2 at 453.8 eV from the Fermi level in titanium (as given by the X-Ray Data Booklet); N 1s at 405.52 eV in NH3 gas (as given by Jana and Herbert, 2023).", "known_errors": "Our lab check was on faces of metals, clean and with atoms or small molecules. r²SCAN missed 19 measured shifts of the substrate's own top atoms by 0.07 eV on average, or 20% of their mean size (RPBE by 0.06 eV and PBEsol by 0.06 eV), and by 0.1 at most, and had the right sign in 15 of the 15 of 0.2 eV or more. It missed 34 binding energies by 0.20 eV on average, or 0.05% (RPBE by 0.26 eV and PBEsol by 0.27 eV), and by 0.7 at most. In a change of those from one species or surface to another it missed by 0.29 eV, or 23% of the changes' mean size. That met our own marks. It had no case like this one, with such a species on this sort of substrate, so these values' errors may be larger. The scale of Ti is set in a metallic crystal, and carries over to other materials less well. On such scales r²SCAN's binding energies of gases were off from measurements by -0.1 to +0.1 eV for Sn, -1.2 to -0.3 eV for Ti, -1.1 to -0.3 eV for Cr, +0.3 to +0.4 eV for Fe and +0.2 to +0.9 eV for Co (at most 0.3%), and no other element was tested. A distance between such a line and another element's has that error too, and shifts between like compounds should be surer. On the molecules by which we chose the PAW files, r²SCAN's shifts differed on average from those of all-electron PySCF, whose whole core relaxes, by 0.29 eV for S (6%; 6 molecules; 0.05 eV in the final-state part alone), 0.09 eV for Ti (3%; 3 molecules; 0.10 eV in the final-state part alone) and 0.04 eV for N (1%; 8 molecules; 0.02 eV in the final-state part alone). In tests on Al, Cu or Ru, a line moved by 0.02 eV on average and 0.07 at most with the holes twice as far apart, at the same coverage (6 holes, in PBEsol); by 0.01 eV on average and 0.02 at most with a finer k-mesh (6 holes, in PBEsol); by 0.04 eV on average and 0.14 at most with a cutoff of 600 eV and exact projectors (6 holes, in r²SCAN). At the top of a tall species the holes' distance moved one by 0.11 eV. No thicker slab of a metal was tested. No shift of a surface species from a free molecule was checked against measurements, and such a one also has the error of the face's vacuum level. The lines are for this coverage, and include the field of the species in the other cells. In three PBEsol tests outside metals, a quarter of the coverage moved a line by 0.14 to 0.37 eV, or 14 to 27% of the species' change to the vacuum level. A line also depends on its structure: bonds 0.02 Å shorter moved one molecule's Hf 4f by 0.22 eV.", "substrate": {"about": "Its own lines are of a hole in a supercell of 128 atoms of the bulk crystal, at the slab's calculated lattice. The scales' crystals have lattices of their own, so even a pure metal's line can differ a little from the one that sets its scale.", "binding_energy_eV": {"Ti 2p3/2": {"r²SCAN": 454.73, "RPBE": 454.75, "PBEsol": 454.76}, "N 1s": {"r²SCAN": 397.22, "RPBE": 397.22, "PBEsol": 397.43}}, "clean_face's_work_function_eV": {"r²SCAN": 2.71, "RPBE": 2.63, "PBEsol": 2.91}, "work_function_with_the_species_in_r²SCAN_eV": 3.77}, "lines": [{"line": "S 2p3/2", "atom": "S1", "which_is": "S in SH, bonded to H, and to 2 Ti of the surface", "atoms_like_it_with_itself": 1, "bond_lengths_ang": {"H": [1.35], "surface Ti": [2.64, 2.65]}, "height_over_the_clean_face's_outermost_heavy_atom_ang": 2.2, "binding_energy_eV": {"r²SCAN": 161.82, "RPBE": 161.81, "PBEsol": 161.8}, "shifts": [{"from": "free H2S's S bonded to 2 H", "eV": {"r²SCAN": -5.67, "RPBE": -5.76, "PBEsol": -5.49}, "initial-state_part_in_r²SCAN_eV": -2.02, "final-state_part_in_r²SCAN_eV": -3.65}], "in_r²SCAN": {"bader_charge_without_and_with_the_hole_e": [-0.51, -0.4], "species'_gain_of_bader_electrons_with_the_hole": 0.47, "correction_for_the_hole's_images_already_included_eV": -0.04}}, {"line": "Ti 2p3/2", "atom": "Ti2", "which_is": "surface Ti bonded to 5 N, and to S of the species", "atoms_like_it_with_itself": 2, "bond_lengths_ang": {"N": [2.11, 2.13, 2.14, 2.14, 2.14], "species S": [2.64]}, "height_over_the_clean_face's_outermost_heavy_atom_ang": 0.0, "binding_energy_eV": {"r²SCAN": 455.04, "RPBE": 455.0, "PBEsol": 454.99}, "shifts": [{"from": "the substrate's own line", "eV": {"r²SCAN": 0.31, "RPBE": 0.25, "PBEsol": 0.24}, "initial-state_part_in_r²SCAN_eV": 0.43, "final-state_part_in_r²SCAN_eV": -0.12}], "in_r²SCAN": {"bader_charge_without_and_with_the_hole_e": [1.87, 1.49], "correction_for_the_hole's_images_already_included_eV": 0.0}}, {"line": "Ti 2p3/2", "atom": "Ti3", "which_is": "surface Ti bonded to H and 5 N", "atoms_like_it_with_itself": 1, "bond_lengths_ang": {"H": [1.76], "N": [2.09, 2.12, 2.12, 2.13, 2.22]}, "height_over_the_clean_face's_outermost_heavy_atom_ang": 0.1, "binding_energy_eV": {"r²SCAN": 455.02, "RPBE": 454.94, "PBEsol": 454.89}, "shifts": [{"from": "the substrate's own line", "eV": {"r²SCAN": 0.29, "RPBE": 0.19, "PBEsol": 0.13}, "initial-state_part_in_r²SCAN_eV": 0.19, "final-state_part_in_r²SCAN_eV": 0.1}], "in_r²SCAN": {"bader_charge_without_and_with_the_hole_e": [1.89, 1.51], "correction_for_the_hole's_images_already_included_eV": 0.0}}], "agreement_of_the_functionals": {"shifts_whose_sign_they_agree_on": 3, "shifts_whose_sign_they_disagree_on": 0, "their_mean_span": "0.17 eV, or 8% of the shifts' mean size"}, "clean_face's_top_atoms'_binding_energies_in_r²SCAN_eV": ["Ti bonded to 5 N, 0.2 Å deep: 454.80", "Ti bonded to 6 N, 2.2 Å deep: 454.55"], "structure": {"about": "In Å, with z along the outward normal. The atoms with lines are numbered, and the rest of the species and the slab's nearest atoms follow.", "cell_ang": [[10.77, 0.0, 0.0], [0.0, 10.77, 0.0], [0.0, 0.0, 20.0]], "atoms": ["S1 0.00 0.00 0.00", "Ti2 0.66 1.30 -2.20", "Ti3 -1.80 3.00 -2.13", "H -1.00 0.78 0.45", "H -1.86 2.94 -0.38", "N -1.43 0.95 -2.33", "N 0.68 1.33 -4.31", "N 0.28 3.40 -2.20", "N -2.21 5.08 -2.22", "N -3.89 2.58 -2.23", "N 1.16 -0.78 -2.33", "N 2.76 1.74 -2.19", "N -1.80 3.00 -4.35", "Ti -0.95 -1.12 -2.21", "Ti -4.28 4.65 -2.34", "Ti -1.38 0.94 -4.36", "Ti -3.46 0.51 -2.35", "Ti -0.14 5.47 -2.34", "Ti 1.09 -0.73 -4.37", "Ti 3.19 -0.32 -2.36", "Ti 0.25 3.38 -4.35", "Ti 2.74 1.74 -4.35", "Ti 2.34 3.80 -2.34", "Ti -3.84 2.59 -4.36", "Ti -2.20 5.04 -4.36"]}, "run_times": ["the ground state of a slab in VASP, in PBEsol and then RPBE and then r²SCAN (107 atoms): 3,360 s on 16 vCPUs (AMD EPYC).", "a core hole of a slab in VASP, in PBEsol and then RPBE and then r²SCAN, 3 runs (107 atoms): 2,067 to 3,104 s each on 16 vCPUs (AMD EPYC, Intel Xeon)."]}